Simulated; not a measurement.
{"formula": "Nb2Mn3Si", "space_group": "P6_3/mmc", "property": "plasma frequency and Fermi velocity", "method": {"name": "r²SCAN", "program": "The DFT code and BoltzTraP2 26.3.1", "known_error": "In our tests on 28 metals, its plasma frequencies missed the measured ones by 13% in the median and were mostly too high, most of all in the magnets Fe and FeSn, at 1.7 and 2.6 times the measured."}, "notes": ["BoltzTraP2 interpolated the bands from 675 irreducible k-points. The sums over the Fermi surface are at 300 K, without spin–orbit coupling. The plasma frequency is Drude's, unscreened. All electrons are taken to have one mean free path λ, which isn't calculated. Correlations that make electrons heavier are left out.", "These are the figures of the magnetic order that is given, and can change much with that order.", "The remaining notes are on the crystal's structure and ground state.", "r²SCAN can give a metal moments that are too large, or that the real one lacks, and can choose the wrong order."], "caution": "The crystal's structure or ground state is in some doubt; see the notes after the results.", "structure": {"cell": {"a": 4.908, "c": 7.86}, "sites": [["Nb", "4f", "1/3", "2/3", 0.0638], ["Mn", "6h", 0.8298, 0.6596, 0.25], ["Si", "2a", 0, 0, 0]], "relaxed_in": "r²SCAN", "starting_structure": "a calculated one, made by putting other elements into a structure from the Materials Project or the Crystallography Open Database and relaxing it with the learned potential PET-OMat"}, "values": {"plasma_frequency_eV": 2.6, "rms_fermi_velocity_1e5_m_per_s": 1.98, "resistivity_times_mean_free_path_1e-16_ohm_m2": 15.9, "lowest_plasma_frequency_eV": 2.52, "highest_plasma_frequency_eV": 2.64, "resistivity_times_mean_free_path_along_best_axis_1e-16_ohm_m2": 15.6, "resistivity_times_mean_free_path_along_worst_axis_1e-16_ohm_m2": 16.4}, "ground_state": {"method": "r²SCAN", "program": "dft", "energy_above_hull_meV_per_atom": 21, "magnetic_order": "antiferromagnetic", "kind_of_order_is_decided_in_this_method": false}, "notes_on_the_results": {"notes": ["The plasma frequency is 2.64 eV in the ab plane and 2.52 along c, with a root mean square of 2.60. On their own k-mesh, these sums have 0.90 states per eV and atom at the Fermi level.", "The resistivity times λ is 15.6 × 10⁻¹⁶ Ω m² in the ab plane and 16.4 along c, with a harmonic mean of 15.9.", "The remaining notes are on the crystal's structure and ground state.", "The magnetic order is undecided, since the lowest states are too close to rank with confidence."]}, "run_times": {"this_property": ["r²SCAN single point with band energies, 8 runs (12 atoms, 700 k-points, spin-polarised): from 25 s (bands at 56 k-points) to 64 s (bands at 320 k-points) on 16 vCPUs, summing to 6.1 min.", "BoltzTraP2, band interpolation and Boltzmann transport, 4 runs (12 atoms, 12 bands): from 7 s (56 irreducible k-points) to 14 s (675 irreducible k-points) on 4 vCPUs (AMD EPYC), summing to 37 s.", "Together these used 1.7 vCPU-hours."]}}